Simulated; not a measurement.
{"property": "adsorption energy", "adsorbate": "TaF5", "adsorbate_name": "tantalum pentafluoride", "adsorbate_formula": "F5Ta", "surface": "bare RuAl(110)", "series": ["Adsorption of compounds of Ta on bare RuAl(110), changing the ligands", "Adsorption of TaF5 on bare silicides and aluminides, changing the compound"], "definition": "The energy of the slab with one adsorbate, less those of the relaxed clean slab and the free adsorbate, so that a negative one means binding. It has no zero-point, thermal or spin–orbit term.", "method": "Plane-wave PAW DFT, with a dipole correction and Gaussian smearing of 0.2 eV, extrapolated to none. r²SCAN+rVV10 relaxed the slabs at a cutoff of 570 eV with a shifted 2×2 mesh, and their energies are single points with a Γ-centred 3×3 mesh. rev-vdW-DF2 and vdW-DF2 each relaxed the lowest structure and its references again, with no search of its own (so a looser form may be lower in it) and with the slab scaled to its own lattice, at 510 eV (570 for vdW-DF2). The free adsorbate is in a box, at Γ with 0.01 eV of smearing. The DFT code's cutoffs are the middle of a smooth edge, and its single points have its search for lower electronic states. The slab's runs have no spin, though r²SCAN+rVV10 would lower the clean one's free energy at this smearing by 0.04 eV by making it magnetic, which is probably an artefact.", "slab": "The slab was cut from the bulk crystal, with 4 atomic layers. The lowest 2 are held at the bulk's places. Its cell has 32 Ru and 32 Al, and one adsorbate on one side, which is 1.00 per nm².", "search": "The learned potential PET-MAD with D3 and another learned potential proposed poses from 208 starts and 48 further moves. DFT took a few steps in 10 trials, and went on to relax 4. The search was for the whole molecule, and didn't look for its reactions, whose products may lie much lower. Starts were put in contact, so a barrier may lie between the gas and a structure here.", "known_errors": "Against 16 measured energies of NH₃ and small organic molecules on Cu, Ag, Au and Pt, r²SCAN+rVV10 failed our check. It missed them by 0.22 eV on average (31% of their mean), always binding too strongly, and changes between like cases by 0.22 eV (42%). The other methods' errors in the energies were 11% in rev-vdW-DF2, 34% in vdW-DF2 and 55% in RPBE (4 cases). None of those adsorbates had F or Ta. Against the RPA on its own structures, on Cu, Ru, Mo and TiN, r²SCAN+rVV10 bound molecules more strongly by 0.42 eV on average (44%, in 38 cases), and atoms and radicals by 0.45 eV (12%, in 17). rev-vdW-DF2 did so by 21% and 13%. In 70 random cases, two searches that were at least as thorough as this one differed by over 0.05 eV in five (by up to 1.2 eV, or about 50%), and in a sixth only one of them found a minimum with the molecule whole. So a lower structure is missed in a few per cent or more. In 25 cases, 1.3 to 2 times the area moved the energy by 0.02 eV on average (1%), and 0.19 at most. On ten metallic faces two more held layers moved CO's and O's energies by 0.06 eV on average (2%), and by 0.13 at most.", "notes": ["The energies count from a single molecule, but its vapour can be largely dimers or larger clusters, from which it would bind less strongly."], "adsorption_energy_eV": {"r²SCAN+rVV10": -1.74, "rev-vdW-DF2": -1.35, "vdW-DF2": -0.95}, "agreement": "The 3 functionals agree on the sign. They span 0.79 eV, or 45% of r²SCAN+rVV10's value.", "log10_of_the_desorption_rate_per_s": {"about": "Only an estimate, which takes the binding energy for the barrier. Its prefactor of 1e16 per second is assumed, and could be off by two or three powers of ten. Each 0.1 eV of error in the energy is about another, and r²SCAN+rVV10 mostly binds too strongly, so the true rate is probably higher, and may lie outside the range. A reaction may come first.", "150 °C": {"r²SCAN+rVV10": -5, "range_over_the_functionals": [-5, 5]}, "300 °C": {"r²SCAN+rVV10": 1, "range_over_the_functionals": [1, 8]}}, "in_r²SCAN+rVV10": {"geometry": {"about": "A bond here is a distance within 0.4 Å of the sum of two covalent radii, or 0.3 Å with H.", "binding": "Its Ta is bonded to 1 Al and 2 Ru of the surface; 1 of its F is bonded to 1 Al of the surface; 2 of its F are each bonded to 1 Ru of the surface.", "bonds_to_the_surface": {"adsorbate Ta (which had bonds to 5 F) to surface Ru": {"ang": [2.71, 2.71], "bond_index_ICOBI": [0.51, 0.51]}, "adsorbate F (which had bonds to 1 Ta) to surface Al": {"ang": [1.84], "bond_index_ICOBI": [0.36]}, "adsorbate F (which had bonds to 1 Ta) to surface Ru": {"ang": [2.26, 2.26], "bond_index_ICOBI": [0.14, 0.14]}, "adsorbate Ta (which had bonds to 5 F) to surface Al": {"ang": [3.16], "bond_index_ICOBI": [0.14]}}, "height_of_its_lowest_F_over_the_outermost_Al_and_Ru_ang": 1.94, "its_most_changed_bonds_free_and_adsorbed_ang": {"Ta–F": [[1.842, 2.131], [1.877, 1.955], [1.877, 1.955], [1.842, 1.878]]}, "largest_move_in_the_slab_but_for_H_ang": {"Ru": 0.14}, "shortest_distance_to_its_periodic_images_ang": 7.53}, "parts_of_the_energy_eV": {"straining_the_slab": 0.2, "straining_the_adsorbate": 2.35, "joining_the_two_in_those_shapes": -4.29}, "rVV10's_term_within_the_whole_eV": -0.45, "bader_charges_e": {"net_on_the_adsorbate's_atoms": -0.78, "at_its_closest_bonds_before_and_after": {"adsorbate F (which had bonds to 1 Ta)": [-0.63, -0.86], "surface Ru": [-1.84, -1.71], "adsorbate Ta (which had bonds to 5 F)": [3.2, 2.77], "surface Al": [1.72, 2.06]}}, "dipole_of_the_free_adsorbate_debye": 0.01, "work_function_clean_and_covered_eV": [4.82, 5.67], "d_band_centre_of_the_clean_site_from_the_fermi_level_eV": {"Ru": -0.92}, "vibrations": {"about": "Harmonic and unscaled. The slab is fixed but for atoms bonded to the adsorbate (unless 6.5 or more times as heavy as their partner), so some modes are partly the slab's. The zero-point change is with all of it fixed. The adsorbed list has only modes with over 12% of their kinetic energy on the adsorbate, so it may lack the Ru–Ta and Al–Ta stretching against the surface, in which mostly the slab's lighter atom moves. Modes against the surface are rough, and those under 100 cm⁻¹ aren't listed.", "free_per_cm": [738, 713, 711, 660, 649, 280, 279, 237, 204, 203, 104, 102], "adsorbed_per_cm": [656, 642, 542, 532, 497, 353, 292, 288, 236, 207, 195, 190, 176, 162, 160, 158, 149, 128, 124, 112, 109], "change_of_zero_point_energy_on_adsorption_eV": 0.0}, "other_relaxed_structures": [{"binding": "Its Ta is bonded to 1 Ru of the surface; 2 of its F are each bonded to 1 Al of the surface; 1 of its F is bonded to 1 Ru of the surface.", "closest_bonds": ["adsorbate Ta (which had bonds to 5 F) to surface Ru, 2.44 Å", "adsorbate F (which had bonds to 1 Ta) to surface Al, 1.77 Å"], "energy_from_the_same_zero_eV": -1.65}, {"binding": "Its Ta is bonded to 2 Ru of the surface; 2 of its F are each bonded to 1 Al of the surface.", "closest_bonds": ["adsorbate Ta (which had bonds to 5 F) to surface Ru, 2.47 Å", "adsorbate F (which had bonds to 1 Ta) to surface Al, 1.78 Å"], "energy_from_the_same_zero_eV": -1.62}], "structure": {"about": "In Å, from the slab's nearest atom, with z along the outward normal.", "cell_ang": [[11.907, 0.0, 0.0], [-5.954, 8.42, 0.0], [0.0, 0.0, 27.0]], "adsorbate": ["Ta 0.00 -2.08 2.24", "F 0.00 -1.38 3.98", "F 1.95 -1.90 2.23", "F 0.00 -3.87 2.75", "F -1.95 -1.90 2.23", "F -0.01 0.02 1.84"], "nearest_atoms_of_the_slab": ["Al 0.00 0.00 0.00", "Ru -1.56 -2.13 0.01", "Ru 1.55 -2.13 0.01", "Al 0.00 -4.18 -0.13", "Al 2.98 0.07 -0.14", "Ru -1.46 2.17 -0.13", "Al -2.99 0.07 -0.14", "Ru 1.45 2.17 -0.13", "Ru -4.44 -2.07 -0.12", "Ru 4.44 -2.07 -0.13", "Al -2.99 -4.23 -0.13", "Al 2.99 -4.23 -0.12"]}}, "as_the_other_functionals_relaxed_it": {"rev-vdW-DF2": {"lattice_longer_by_percent": 0.5, "bond_from_its_Ta_to_Ru_ang": 2.73}, "vdW-DF2": {"lattice_longer_by_percent": 2.7, "bond_from_its_Ta_to_Ru_ang": 2.83}}, "orbital_levels_from_the_vacuum_eV": {"about": "An empty level within 1.2 eV of the vacuum is left out.", "r²SCAN+rVV10": {"free_adsorbate": {"highest_filled": -10.66, "lowest_empty": -3.19}}}, "runs_below": "They are those on the slab with its adsorbate, and any that ran out of memory. The references' had like inputs, and are left out with their warnings. The first steps were stopped after six on purpose, which the DFT code can call a failure.", "run_times": ["relaxations with a learned potential, and not DFT (70 atoms): 21 s on one shared H100.", "search for poses with the learned potential PET-MAD-S 1.6.0 and D3 (70 atoms): 611 s on 16 vCPUs (AMD EPYC).", "r²SCAN+rVV10 first steps from several poses in the DFT code, 3 runs (70 atoms): 277 to 475 s each on 8 vCPUs (AMD EPYC).", "r²SCAN+rVV10 relaxation (70 atoms): 119 s on 8 vCPUs (AMD EPYC).", "r²SCAN+rVV10 forces at displaced structures, for vibrations, in the DFT code (70 atoms): 2,074 s on 8 vCPUs (AMD EPYC).", "r²SCAN+rVV10 single point, 3 runs (70 atoms): 213 to 1,109 s each on 8 vCPUs (AMD EPYC, Intel Xeon).", "rev-vdW-DF2 relaxation (70 atoms): 118 s on 8 vCPUs (Intel Xeon).", "rev-vdW-DF2 single point (70 atoms): 54 s on 8 vCPUs (AMD EPYC).", "vdW-DF2 relaxation (70 atoms): 416 s on 8 vCPUs (Intel Xeon).", "vdW-DF2 single point (70 atoms): 59 s on 8 vCPUs (AMD EPYC)."]}